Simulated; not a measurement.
{"material": "Ag on Ga₂AsSb(001)", "family": "semiconductors under one contact", "design": {"semiconductor": "Ga2AsSb", "face": "(001)", "contact": "Ag"}, "name": "Ag on Ga₂AsSb(001)", "semiconductor": "Ga2AsSb", "semiconductor_face": "(001)", "contact": "Ag", "contact_structure": "fcc", "contact_space_group": "Fm-3m", "spin": "none, so any magnetic order is left out", "terminating_element": null, "segregated_element": null, "method": "Periodic cells of alternating semiconductor and contact, each with two interfaces and its own orientation of the contact, which takes the strain. The learned potential PET-MAD chose each cell's endings and arrangement. Our DFT code then relaxed all but the semiconductor's middle in r²SCAN (PAW, 480 eV). A barrier joins r²SCAN's Fermi level to the bulk's HSE06 band edges through the electrostatic potential in that middle, with spin–orbit coupling in the valence edge. It and the interface energy are means of the cell's two interfaces. The interface energy is against the bulk semiconductor and the strained contact, whose strain energy is the learned potential's, at the chemical potentials given, which are in the middle of any range that is left free, and against the pure element for any added atoms. That with no reservoir has each cell at the potentials that favour it least, of those that the two crystals allow with the difference between the two mixed elements held as given. A relaxation has settled once its forces are under 0.12 eV/Å and the next step promises under 0.03 eV, or once they are under 0.35 eV/Å and two steps have gained under 0.03 eV.", "check_against_measurements": {"summary": "The calculated electron barriers were compared with 84 published values, for cleanly laid metals and a few silicides on 16 semiconductors, and their difference between two semiconductors under one contact was 0.42 eV off (root mean square), or 0.38 eV without two partly finished cases. Diamond, SiC, GaN and ZnO were then set aside, as their barriers had been 0.6 to 1.2 eV off in separate checks of changing the contact, and on the other eleven it was 0.30 eV off, against 0.58 eV for predicting none, with barriers that were 0.16 eV too low on average, and nearly 0.4 eV on ZnS, ZnTe and CdTe. The difference between two contacts on one III–V crystal was worse than predicting none, and so was that between two nitrides or other such compounds on Si or Ge. On Ge, counting a later comparison, six of the seven contacts that were calculated under 0.35 eV measure 0.49 to 0.60. The ordered alloys, InAs, GaSb, AlSb, AlP, BP, BAs, BeTe, CdSe, the polar faces of CdS, compound contacts on any of these but Si and Ge, hole barriers, interface energies and the effect of changing the face are unchecked.", "properties": {"electron barrier": {"bar": "missed, with an error in a change of 0.42 eV, against a bar of 0.40 and 1.50 for predicting no change, once two partly finished cases are counted", "least_change_taken_as_resolved": "0.45 eV"}}, "failed": {"a barrier's change between two contacts on one III–V crystal": "an error in a change of 0.22 eV, against a bar of 0.40 and 0.17 for predicting no change", "a barrier's change between two nitrides or other such compounds on Si or Ge": "an error in a change of 0.36 eV, against a bar of 0.40 and 0.26 for predicting no change"}}, "notes": ["arsenic's chemical potential is against its layers as r²SCAN relaxed them, which lie much further apart than in grey arsenic", "every interface is clean and at 0 K; the search lets the outer 3 to 4 Å of each crystal mix, which for a reactive metal can take up most or all of the contact, as that may be only 11 Å thick", "the search is short and can miss the lowest arrangement, and the barriers have no image lowering or band bending", "the k-mesh is shifted to leave out the zone's centre, so states at a band's very edge aren't sampled; a negative barrier means that the Fermi level lies in the band, and its size is rough", "VASP supplied the band edges' small steps from the k-mesh to the true extrema, and the spin–orbit shift", "the two mixed elements' chemical potentials differ as the energies of formation of GaAs and GaSb do, or as nearly as the contact allows", "Ga₂AsSb is an ordered crystal, which stands for the alloy with equal parts", "a parent compound's calculated gap is 0.2 to 0.4 eV too narrow, so this crystal's is probably narrower than the real alloy's"], "caution": "Some of these results are doubtful; see the notes after them.", "electron_barrier_eV": 0.23, "hole_barrier_eV": 0.19, "hse06_band_gap_eV": 0.41, "interface_energy_J_per_m2": 0.64, "interface_energy_with_no_reservoir_J_per_m2": 0.74, "values_are": "means over the cells", "cells_without_a_result": 0, "barrier_standard_error_eV": 0.07, "barrier_standard_error_is": "from the 0.14 eV by which such a contact's cells usually scatter", "chemical_potentials_against_the_elements_eV": {"Ga": -0.2, "As": -0.63, "Sb": -0.2, "Ag": 0.0}, "cells": [{"contact_face": "(100)", "contact_strains_percent": [1.7, 1.7], "area_angstrom2": 69.7, "formula": "Ag56As16Ga32Sb20", "electron_barrier_eV": 0.22, "hole_barrier_eV": 0.19, "interface_energy_J_per_m2": 0.61, "k_mesh": [4, 4, 1], "largest_force_eV_per_angstrom": 0.036, "relaxation_settled": true, "thickest_mixed_layer_angstrom": 0.0, "contact_atoms": 56, "contact_atoms_over_3.6_angstrom_from_the_semiconductors": 40, "structure_from_the_learned_potential": {"lattice_angstrom": [[8.351, 0.0, 0.0], [0.0, 8.351, 0.0], [0.005, -0.026, 39.877]], "species": ["Ag", "Ag", "Ag", "Ag", "Ag", "Ag", "Ag", "Ag", "Ag", "Ag", "Ag", "Ag", "Ag", "Ag", "Ag", "Ag", "Sb", "Sb", "Sb", "Sb", "Ga", "Ga", "Ga", "Ga", "As", "As", "As", "As", "Ga", "Ga", "Ga", "Ga", "Sb", "Sb", "Sb", "Sb", "Ga", "Ga", "Ga", "Ga", "As", "As", "As", "As", "Ga", "Ga", "Ga", "Ga", "Sb", "Sb", "Sb", "Sb", "Ga", "Ga", "Ga", "Ga", "As", "As", "As", "As", "Ga", "Ga", "Ga", "Ga", "Sb", "Sb", "Sb", "Sb", "Ga", "Ga", "Ga", "Ga", "As", "As", "As", "As", "Ga", "Ga", "Ga", "Ga", "Sb", "Sb", "Sb", "Sb", "Ag", "Ag", "Ag", "Ag", "Ag", "Ag", "Ag", "Ag", "Ag", "Ag", "Ag", "Ag", "Ag", "Ag", "Ag", "Ag", "Ag", "Ag", "Ag", "Ag", "Ag", "Ag", "Ag", "Ag", "Ag", "Ag", "Ag", "Ag", "Ag", "Ag", "Ag", "Ag", "Ag", "Ag", "Ag", "Ag", "Ag", "Ag", "Ag", "Ag"], "cartesian_positions_angstrom": [[6.26, 4.185, -14.326], [6.26, 0.009, -14.326], [2.084, 0.009, -14.326], [2.084, 4.185, -14.326], [-0.004, 2.098, -14.326], [4.172, 6.273, -14.326], [4.172, 2.098, -14.326], [-0.004, 6.273, -14.325], [-0.004, 0.008, -12.38], [8.347, 4.183, -12.38], [4.171, 8.359, -12.38], [4.173, 4.183, -12.38], [6.258, 6.272, -12.199], [2.082, 2.095, -12.199], [6.258, 2.094, -12.199], [2.083, 6.27, -12.199], [-0.002, 6.265, -10.306], [4.173, 2.089, -10.306], [4.174, 6.265, -10.306], [-0.002, 2.089, -10.306], [8.353, 4.177, -8.67], [8.353, 8.352, -8.67], [4.177, 4.177, -8.67], [4.177, 8.352, -8.67], [6.265, 8.356, -7.29], [6.265, 4.18, -7.29], [2.089, 0.004, -7.29], [2.089, 4.18, -7.29], [6.264, 6.268, -5.909], [6.264, 2.093, -5.908], [2.088, 6.268, -5.908], [2.088, 2.093, -5.908], [8.351, 6.264, -4.326], [0.0, 2.088, -4.326], [4.176, 6.264, -4.326], [4.176, 2.088, -4.326], [0.0, 0.0, -2.748], [0.0, 4.176, -2.748], [4.176, 0.0, -2.748], [4.176, 4.176, -2.748], [6.264, 8.351, -1.374], [6.264, 4.176, -1.374], [2.088, 0.0, -1.374], [2.088, 4.176, -1.374], [6.264, 6.264, 0.0], [6.264, 2.088, 0.0], [2.088, 6.264, 0.0], [2.088, 2.088, 0.0], [8.351, 6.264, 1.579], [0.0, 2.088, 1.579], [4.176, 6.264, 1.579], [4.176, 2.088, 1.579], [0.0, 0.0, 3.158], [0.0, 4.176, 3.158], [4.176, 0.0, 3.158], [4.176, 4.176, 3.158], [6.264, 8.351, 4.531], [6.264, 4.176, 4.531], [2.088, 0.0, 4.531], [2.088, 4.176, 4.531], [6.262, 6.264, 5.911], [6.262, 2.089, 5.911], [2.086, 6.264, 5.91], [2.086, 2.089, 5.91], [-0.0, 6.259, 7.495], [4.173, 6.259, 7.496], [-0.0, 2.083, 7.495], [4.173, 2.083, 7.496], [-0.0, 4.171, 9.075], [4.176, 4.171, 9.075], [-0.0, -0.005, 9.075], [4.176, -0.005, 9.075], [2.088, 4.17, 10.458], [2.088, -0.006, 10.458], [6.264, 4.17, 10.46], [6.264, -0.006, 10.46], [2.086, 2.083, 11.836], [6.262, 2.083, 11.837], [2.086, 6.258, 11.836], [6.262, 6.258, 11.837], [4.173, 2.075, 13.474], [-0.003, 2.075, 13.475], [-0.003, 6.25, 13.475], [4.173, 6.25, 13.475], [4.171, 4.161, 15.365], [-0.006, 4.161, 15.365], [4.17, 8.337, 15.365], [-0.004, 8.337, 15.365], [2.083, 2.075, 15.547], [6.258, 2.073, 15.548], [2.083, 6.25, 15.548], [6.259, 6.252, 15.548], [-0.004, 2.074, 17.493], [4.172, 2.074, 17.493], [4.172, 6.249, 17.493], [6.26, 4.161, 17.494], [-0.004, 6.249, 17.494], [2.084, 4.161, 17.494], [2.085, 8.337, 17.494], [6.26, 8.337, 17.495], [4.174, 8.337, 19.504], [2.086, 6.249, 19.507], [4.174, 4.161, 19.505], [2.086, 2.073, 19.507], [-0.002, 8.337, 19.504], [6.262, 6.249, 19.507], [-0.002, 4.161, 19.505], [6.262, 2.073, 19.507], [2.088, 8.337, 21.523], [-0.0, 6.249, 21.522], [2.088, 4.161, 21.523], [-0.0, 2.073, 21.523], [6.263, 8.336, 21.523], [4.175, 6.249, 21.522], [6.263, 4.161, 21.523], [4.175, 2.073, 21.522], [0.001, 8.336, 23.538], [6.265, 6.248, 23.54], [0.001, 4.16, 23.538], [6.264, 2.072, 23.54], [4.177, 8.336, 23.538], [2.089, 6.248, 23.54], [4.177, 4.16, 23.538], [2.089, 2.073, 23.54]]}, "structure_relaxed_in_r2scan": {"lattice_angstrom": [[8.351, 0.0, 0.0], [0.0, 8.351, 0.0], [0.004, -0.023, 39.787]], "species": ["Ag", "Ag", "Ag", "Ag", "Ag", "Ag", "Ag", "Ag", "Ag", "Ag", "Ag", "Ag", "Ag", "Ag", "Ag", "Ag", "Sb", "Sb", "Sb", "Sb", "Ga", "Ga", "Ga", "Ga", "As", "As", "As", "As", "Ga", "Ga", "Ga", "Ga", "Sb", "Sb", "Sb", "Sb", "Ga", "Ga", "Ga", "Ga", "As", "As", "As", "As", "Ga", "Ga", "Ga", "Ga", "Sb", "Sb", "Sb", "Sb", "Ga", "Ga", "Ga", "Ga", "As", "As", "As", "As", "Ga", "Ga", "Ga", "Ga", "Sb", "Sb", "Sb", "Sb", "Ga", "Ga", "Ga", "Ga", "As", "As", "As", "As", "Ga", "Ga", "Ga", "Ga", "Sb", "Sb", "Sb", "Sb", "Ag", "Ag", "Ag", "Ag", "Ag", "Ag", "Ag", "Ag", "Ag", "Ag", "Ag", "Ag", "Ag", "Ag", "Ag", "Ag", "Ag", "Ag", "Ag", "Ag", "Ag", "Ag", "Ag", "Ag", "Ag", "Ag", "Ag", "Ag", "Ag", "Ag", "Ag", "Ag", "Ag", "Ag", "Ag", "Ag", "Ag", "Ag", "Ag", "Ag"], "cartesian_positions_angstrom": [[6.26, 4.183, -14.315], [6.26, 0.007, -14.315], [2.084, 0.007, -14.315], [2.084, 4.183, -14.314], [-0.004, 2.095, -14.322], [4.172, 6.271, -14.322], [4.172, 2.095, -14.322], [-0.004, 6.271, -14.322], [-0.004, 0.006, -12.388], [8.348, 4.182, -12.387], [4.172, 8.357, -12.387], [4.172, 4.182, -12.387], [6.26, 6.27, -12.213], [2.084, 2.094, -12.213], [6.26, 2.094, -12.213], [2.084, 6.27, -12.213], [-0.003, 6.267, -10.324], [4.173, 2.091, -10.324], [4.173, 6.267, -10.324], [-0.003, 2.091, -10.324], [8.352, 4.179, -8.689], [8.352, 8.355, -8.689], [4.176, 4.179, -8.689], [4.176, 8.354, -8.689], [6.264, 8.354, -7.3], [6.264, 4.179, -7.3], [2.088, 0.003, -7.3], [2.088, 4.179, -7.3], [6.264, 6.266, -5.917], [6.264, 2.091, -5.917], [2.088, 6.266, -5.917], [2.088, 2.091, -5.917], [8.351, 6.264, -4.326], [0.0, 2.088, -4.326], [4.176, 6.264, -4.326], [4.176, 2.088, -4.326], [0.0, 0.0, -2.748], [0.0, 4.176, -2.748], [4.176, 0.0, -2.748], [4.176, 4.176, -2.748], [6.264, 8.351, -1.374], [6.264, 4.176, -1.374], [2.088, 0.0, -1.374], [2.088, 4.176, -1.374], [6.264, 6.264, 0.0], [6.264, 2.088, 0.0], [2.088, 6.264, 0.0], [2.088, 2.088, 0.0], [8.351, 6.264, 1.579], [0.0, 2.088, 1.579], [4.176, 6.264, 1.579], [4.176, 2.088, 1.579], [0.0, 0.0, 3.158], [0.0, 4.176, 3.158], [4.176, 0.0, 3.158], [4.176, 4.176, 3.158], [6.264, 8.351, 4.531], [6.264, 4.176, 4.531], [2.088, 0.0, 4.531], [2.088, 4.176, 4.531], [6.264, 6.263, 5.918], [6.264, 2.088, 5.918], [2.088, 6.263, 5.916], [2.088, 2.088, 5.916], [0.001, 6.26, 7.503], [4.175, 6.26, 7.504], [0.001, 2.084, 7.503], [4.175, 2.084, 7.504], [-0.001, 4.172, 9.095], [4.177, 4.172, 9.096], [-0.001, -0.004, 9.095], [4.177, -0.004, 9.096], [2.088, 4.171, 10.477], [2.088, -0.004, 10.477], [6.264, 4.171, 10.481], [6.264, -0.004, 10.481], [2.087, 2.084, 11.868], [6.262, 2.083, 11.869], [2.087, 6.259, 11.868], [6.262, 6.259, 11.869], [4.174, 2.076, 13.506], [-0.001, 2.076, 13.506], [-0.001, 6.251, 13.506], [4.174, 6.251, 13.506], [4.174, 4.163, 15.397], [-0.002, 4.163, 15.397], [4.174, 8.338, 15.397], [-0.002, 8.338, 15.397], [2.086, 2.075, 15.574], [6.262, 2.075, 15.574], [2.086, 6.251, 15.574], [6.262, 6.251, 15.574], [-0.002, 2.074, 17.514], [4.174, 2.074, 17.514], [4.174, 6.25, 17.514], [6.262, 4.162, 17.506], [-0.002, 6.25, 17.514], [2.086, 4.162, 17.506], [2.086, 8.338, 17.506], [6.262, 8.338, 17.507], [4.175, 8.338, 19.499], [2.087, 6.25, 19.507], [4.175, 4.162, 19.499], [2.087, 2.074, 19.507], [-0.001, 8.338, 19.499], [6.263, 6.249, 19.507], [-0.001, 4.162, 19.499], [6.263, 2.074, 19.507], [2.088, 8.337, 21.495], [-0.0, 6.249, 21.495], [2.088, 4.161, 21.495], [-0.0, 2.074, 21.495], [6.264, 8.337, 21.495], [4.176, 6.249, 21.495], [6.264, 4.161, 21.495], [4.176, 2.074, 21.495], [0.0, 8.336, 23.481], [6.264, 6.248, 23.488], [0.0, 4.161, 23.481], [6.264, 2.072, 23.488], [4.176, 8.336, 23.48], [2.088, 6.248, 23.488], [4.176, 4.161, 23.48], [2.088, 2.073, 23.488]]}}, {"contact_face": "(111)", "contact_strains_percent": [1.7, -2.1], "area_angstrom2": 87.2, "formula": "Ag72As20Ga40Sb25", "electron_barrier_eV": 0.21, "hole_barrier_eV": 0.2, "interface_energy_J_per_m2": 0.61, "k_mesh": [6, 2, 1], "largest_force_eV_per_angstrom": 0.022, "relaxation_settled": true, "thickest_mixed_layer_angstrom": 0.0, "contact_atoms": 72, "contact_atoms_over_3.6_angstrom_from_the_semiconductors": 48, "structure_from_the_learned_potential": {"lattice_angstrom": [[4.176, 4.176, 0.0], [-12.527, 8.351, 0.0], [-0.269, 0.265, 40.459]], "species": ["Ag", "Ag", "Ag", "Ag", "Ag", "Ag", "Ag", "Ag", "Ag", "Ag", "Ag", "Ag", "Ag", "Ag", "Ag", "Ag", "Ag", "Ag", "Ag", "Ag", "Ag", "Ag", "Ag", "Ag", "Sb", "Sb", "Sb", "Sb", "Sb", "Ga", "Ga", "Ga", "Ga", "Ga", "As", "As", "As", "As", "As", "Ga", "Ga", "Ga", "Ga", "Ga", "Sb", "Sb", "Sb", "Sb", "Sb", "Ga", "Ga", "Ga", "Ga", "Ga", "As", "As", "As", "As", "As", "Ga", "Ga", "Ga", "Ga", "Ga", "Sb", "Sb", "Sb", "Sb", "Sb", "Ga", "Ga", "Ga", "Ga", "Ga", "As", "As", "As", "As", "As", "Ga", "Ga", "Ga", "Ga", "Ga", "Sb", "Sb", "Sb", "Sb", "Sb", "Ga", "Ga", "Ga", "Ga", "Ga", "As", "As", "As", "As", "As", "Ga", "Ga", "Ga", "Ga", "Ga", "Sb", "Sb", "Sb", "Sb", "Sb", "Ag", "Ag", "Ag", "Ag", "Ag", "Ag", "Ag", "Ag", "Ag", "Ag", "Ag", "Ag", "Ag", "Ag", "Ag", "Ag", "Ag", "Ag", "Ag", "Ag", "Ag", "Ag", "Ag", "Ag", "Ag", "Ag", "Ag", "Ag", "Ag", "Ag", "Ag", "Ag", "Ag", "Ag", "Ag", "Ag", "Ag", "Ag", "Ag", "Ag", "Ag", "Ag", "Ag", "Ag", "Ag", "Ag", "Ag", "Ag"], "cartesian_positions_angstrom": [[-5.723, 6.633, -15.117], [-9.185, 10.123, -15.102], [-3.614, 8.722, -15.087], [0.563, 2.481, -15.093], [-8.492, 7.342, -15.099], [-2.914, 5.931, -15.071], [2.648, 4.567, -15.056], [-11.267, 8.03, -15.062], [-6.396, 9.424, -15.052], [-0.128, 5.244, -15.048], [-5.003, 3.851, -15.041], [-2.211, 3.179, -15.014], [-4.13, 7.136, -12.789], [0.08, 0.868, -12.738], [2.166, 2.982, -12.736], [-4.833, 9.916, -12.706], [-7.576, 10.616, -12.685], [-6.224, 5.022, -12.716], [-6.9, 7.849, -12.718], [-1.408, 6.408, -12.683], [-9.67, 8.51, -12.698], [1.513, 5.761, -12.659], [-0.618, 3.664, -12.603], [-3.432, 4.342, -12.596], [0.048, 6.273, -10.369], [-7.75, 6.274, -10.255], [0.583, 2.09, -10.254], [-4.769, 6.258, -10.249], [-8.949, 10.433, -10.246], [0.065, 4.231, -8.715], [-4.23, 4.128, -8.705], [-4.175, 8.36, -8.674], [-8.356, 12.519, -8.67], [-8.359, 8.348, -8.669], [-10.441, 8.288, -7.284], [-2.103, 8.295, -7.268], [-6.268, 8.425, -7.288], [2.104, 4.238, -7.266], [-2.082, 4.184, -7.371], [-6.265, 10.444, -5.869], [-2.087, 6.22, -5.908], [-6.266, 6.267, -5.93], [-10.437, 10.445, -5.928], [-2.088, 2.142, -5.909], [-8.351, 6.264, -4.326], [0.0, 6.264, -4.326], [-4.176, 6.264, -4.326], [-8.351, 10.439, -4.326], [0.0, 2.088, -4.326], [-8.351, 8.351, -2.748], [-4.176, 4.176, -2.748], [-4.176, 8.351, -2.748], [0.0, 0.0, -2.748], [0.0, 4.176, -2.748], [-10.439, 8.351, -1.374], [-2.088, 8.351, -1.374], [-6.264, 8.351, -1.374], [2.088, 4.176, -1.374], [-2.088, 4.176, -1.374], [-6.264, 10.439, 0.0], [-2.088, 6.264, 0.0], [-6.264, 6.264, 0.0], [-10.439, 10.439, 0.0], [-2.088, 2.088, 0.0], [-8.351, 6.264, 1.579], [0.0, 6.264, 1.579], [-4.176, 6.264, 1.579], [-8.351, 10.439, 1.579], [0.0, 2.088, 1.579], [-8.351, 8.351, 3.158], [-4.176, 4.176, 3.158], [-4.176, 8.351, 3.158], [0.0, 0.0, 3.158], [0.0, 4.176, 3.158], [-10.439, 8.351, 4.531], [-2.088, 8.351, 4.531], [-6.264, 8.351, 4.531], [2.088, 4.176, 4.531], [-2.088, 4.176, 4.531], [-6.266, 10.433, 5.91], [-2.09, 6.264, 5.899], [-6.277, 6.268, 5.915], [-10.437, 10.447, 5.91], [-2.077, 2.084, 5.915], [-0.004, 6.234, 7.48], [-4.175, 6.281, 7.482], [-8.351, 10.436, 7.496], [-8.366, 6.253, 7.513], [0.013, 2.09, 7.512], [-4.176, 4.169, 9.002], [-8.4, 8.35, 9.078], [-12.473, 8.346, 9.078], [-4.176, 8.342, 9.111], [0.002, 4.175, 9.111], [2.153, 4.189, 10.437], [-6.327, 8.328, 10.44], [-2.166, 4.165, 10.444], [-6.187, 4.166, 10.449], [-10.435, 8.352, 10.544], [-2.095, 6.251, 11.821], [-6.258, 6.254, 11.839], [-2.102, 2.082, 11.839], [-6.313, 10.378, 11.873], [2.141, 2.148, 11.882], [-0.016, 5.666, 13.41], [-4.164, 6.853, 13.417], [-8.358, 5.661, 13.415], [-0.0, 2.669, 13.422], [-8.346, 10.451, 13.541], [-10.264, 6.993, 15.759], [-10.938, 9.812, 15.767], [-8.841, 11.942, 15.818], [-1.914, 4.932, 15.866], [-3.986, 2.854, 15.854], [-2.577, 7.701, 15.879], [-4.686, 5.594, 15.87], [-8.194, 9.016, 15.86], [-5.403, 8.378, 15.884], [0.908, 4.244, 15.901], [-1.208, 2.157, 15.907], [-7.466, 6.297, 15.954], [-11.424, 8.216, 18.178], [-5.179, 4.031, 18.219], [-6.576, 9.6, 18.21], [-9.358, 10.3, 18.214], [-2.396, 3.336, 18.231], [2.494, 4.723, 18.223], [-8.673, 7.509, 18.24], [-5.88, 6.813, 18.253], [-3.086, 6.11, 18.263], [0.406, 2.639, 18.258], [-0.303, 5.419, 18.269], [-3.792, 8.88, 18.282], [-7.072, 8.009, 20.618], [-4.289, 7.3, 20.636], [-4.988, 10.096, 20.615], [-6.368, 5.22, 20.626], [-3.588, 4.516, 20.628], [-0.806, 3.827, 20.63], [1.986, 3.14, 20.62], [-1.494, 6.618, 20.631], [1.292, 5.919, 20.627], [-0.105, 1.044, 20.609], [-9.856, 8.706, 20.609], [-7.763, 10.797, 20.59], [-7.57, 6.404, 22.99], [-4.774, 5.704, 23.013], [-5.475, 8.5, 23.0], [-2.685, 7.797, 23.007], [-4.074, 2.929, 23.037], [-1.299, 2.236, 23.017], [-11.043, 9.886, 22.996], [-1.989, 5.013, 23.017], [0.796, 4.326, 23.006], [-8.951, 11.985, 23.0], [-10.354, 7.104, 22.999], [-8.252, 9.199, 22.994]]}, "structure_relaxed_in_r2scan": {"lattice_angstrom": [[4.176, 4.176, 0.0], [-12.527, 8.351, 0.0], [-0.227, 0.256, 40.443]], "species": ["Ag", "Ag", "Ag", "Ag", "Ag", "Ag", "Ag", "Ag", "Ag", "Ag", "Ag", "Ag", "Ag", "Ag", "Ag", "Ag", "Ag", "Ag", "Ag", "Ag", "Ag", "Ag", "Ag", "Ag", "Sb", "Sb", "Sb", "Sb", "Sb", "Ga", "Ga", "Ga", "Ga", "Ga", "As", "As", "As", "As", "As", "Ga", "Ga", "Ga", "Ga", "Ga", "Sb", "Sb", "Sb", "Sb", "Sb", "Ga", "Ga", "Ga", "Ga", "Ga", "As", "As", "As", "As", "As", "Ga", "Ga", "Ga", "Ga", "Ga", "Sb", "Sb", "Sb", "Sb", "Sb", "Ga", "Ga", "Ga", "Ga", "Ga", "As", "As", "As", "As", "As", "Ga", "Ga", "Ga", "Ga", "Ga", "Sb", "Sb", "Sb", "Sb", "Sb", "Ga", "Ga", "Ga", "Ga", "Ga", "As", "As", "As", "As", "As", "Ga", "Ga", "Ga", "Ga", "Ga", "Sb", "Sb", "Sb", "Sb", "Sb", "Ag", "Ag", "Ag", "Ag", "Ag", "Ag", "Ag", "Ag", "Ag", "Ag", "Ag", "Ag", "Ag", "Ag", "Ag", "Ag", "Ag", "Ag", "Ag", "Ag", "Ag", "Ag", "Ag", "Ag", "Ag", "Ag", "Ag", "Ag", "Ag", "Ag", "Ag", "Ag", "Ag", "Ag", "Ag", "Ag", "Ag", "Ag", "Ag", "Ag", "Ag", "Ag", "Ag", "Ag", "Ag", "Ag", "Ag", "Ag"], "cartesian_positions_angstrom": [[-5.738, 6.651, -15.113], [-9.206, 10.139, -15.114], [-3.628, 8.728, -15.088], [0.548, 2.5, -15.088], [-8.506, 7.362, -15.104], [-2.924, 5.945, -15.061], [2.628, 4.585, -15.062], [-11.281, 8.048, -15.077], [-6.41, 9.438, -15.063], [-0.148, 5.253, -15.034], [-5.029, 3.861, -15.035], [-2.228, 3.198, -15.015], [-4.151, 7.15, -12.771], [0.074, 0.896, -12.747], [2.164, 3.017, -12.746], [-4.838, 9.944, -12.713], [-7.592, 10.631, -12.713], [-6.233, 5.022, -12.718], [-6.914, 7.865, -12.725], [-1.42, 6.424, -12.675], [-9.691, 8.534, -12.722], [1.504, 5.781, -12.651], [-0.634, 3.681, -12.616], [-3.441, 4.354, -12.613], [0.015, 6.256, -10.355], [-7.708, 6.252, -10.238], [0.624, 2.067, -10.227], [-4.78, 6.266, -10.211], [-8.964, 10.422, -10.231], [0.07, 4.215, -8.706], [-4.211, 4.127, -8.706], [-4.16, 8.352, -8.649], [-8.352, 12.51, -8.655], [-8.346, 8.336, -8.66], [-10.434, 8.273, -7.273], [-2.087, 8.283, -7.255], [-6.26, 8.419, -7.272], [2.107, 4.232, -7.251], [-2.075, 4.172, -7.356], [-6.264, 10.436, -5.86], [-2.085, 6.209, -5.903], [-6.265, 6.258, -5.932], [-10.434, 10.436, -5.93], [-2.088, 2.138, -5.904], [-8.351, 6.264, -4.326], [0.0, 6.264, -4.326], [-4.176, 6.264, -4.326], [-8.351, 10.439, -4.326], [0.0, 2.088, -4.326], [-8.351, 8.351, -2.748], [-4.176, 4.176, -2.748], [-4.176, 8.351, -2.748], [0.0, 0.0, -2.748], [0.0, 4.176, -2.748], [-10.439, 8.351, -1.374], [-2.088, 8.351, -1.374], [-6.264, 8.351, -1.374], [2.088, 4.176, -1.374], [-2.088, 4.176, -1.374], [-6.264, 10.439, 0.0], [-2.088, 6.264, 0.0], [-6.264, 6.264, 0.0], [-10.439, 10.439, 0.0], [-2.088, 2.088, 0.0], [-8.351, 6.264, 1.579], [0.0, 6.264, 1.579], [-4.176, 6.264, 1.579], [-8.351, 10.439, 1.579], [0.0, 2.088, 1.579], [-8.351, 8.351, 3.158], [-4.176, 4.176, 3.158], [-4.176, 8.351, 3.158], [0.0, 0.0, 3.158], [0.0, 4.176, 3.158], [-10.439, 8.351, 4.531], [-2.088, 8.351, 4.531], [-6.264, 8.351, 4.531], [2.088, 4.176, 4.531], [-2.088, 4.176, 4.531], [-6.269, 10.43, 5.909], [-2.093, 6.264, 5.897], [-6.28, 6.269, 5.915], [-10.442, 10.449, 5.909], [-2.079, 2.082, 5.914], [-0.008, 6.233, 7.47], [-4.179, 6.292, 7.474], [-8.356, 10.441, 7.487], [-8.37, 6.254, 7.508], [0.008, 2.097, 7.508], [-4.186, 4.173, 8.98], [-8.419, 8.357, 9.068], [-12.478, 8.349, 9.07], [-4.185, 8.347, 9.114], [-0.01, 4.182, 9.112], [2.142, 4.193, 10.421], [-6.344, 8.342, 10.421], [-2.184, 4.175, 10.424], [-6.19, 4.173, 10.426], [-10.45, 8.358, 10.53], [-2.109, 6.261, 11.812], [-6.267, 6.266, 11.809], [-2.114, 2.088, 11.817], [-6.32, 10.388, 11.873], [2.12, 2.157, 11.875], [-0.028, 5.648, 13.391], [-4.191, 6.892, 13.394], [-8.354, 5.64, 13.372], [-0.032, 2.713, 13.393], [-8.366, 10.444, 13.525], [-10.262, 6.986, 15.792], [-10.933, 9.793, 15.788], [-8.832, 11.93, 15.821], [-1.899, 4.912, 15.899], [-3.983, 2.831, 15.882], [-2.575, 7.685, 15.902], [-4.667, 5.592, 15.883], [-8.189, 9.004, 15.845], [-5.412, 8.368, 15.892], [0.932, 4.236, 15.916], [-1.188, 2.15, 15.917], [-7.471, 6.274, 15.939], [-11.419, 8.207, 18.188], [-5.174, 4.024, 18.233], [-6.577, 9.58, 18.204], [-9.357, 10.286, 18.205], [-2.388, 3.326, 18.248], [2.499, 4.71, 18.231], [-8.666, 7.509, 18.232], [-5.885, 6.803, 18.253], [-3.078, 6.1, 18.277], [0.415, 2.63, 18.259], [-0.298, 5.402, 18.286], [-3.788, 8.871, 18.286], [-7.065, 8.006, 20.624], [-4.284, 7.289, 20.631], [-4.984, 10.095, 20.596], [-6.363, 5.221, 20.633], [-3.584, 4.508, 20.638], [-0.798, 3.816, 20.64], [1.996, 3.133, 20.623], [-1.481, 6.613, 20.638], [1.299, 5.919, 20.631], [-0.098, 1.04, 20.601], [-9.846, 8.703, 20.61], [-7.755, 10.792, 20.567], [-7.561, 6.406, 22.986], [-4.758, 5.705, 23.017], [-5.456, 8.505, 22.978], [-2.673, 7.8, 22.988], [-4.062, 2.934, 23.049], [-1.286, 2.24, 23.013], [-11.034, 9.889, 22.977], [-1.973, 5.017, 23.005], [0.805, 4.334, 22.988], [-8.935, 11.99, 22.983], [-10.346, 7.107, 22.976], [-8.24, 9.209, 22.975]]}}, {"contact_face": "(100)", "contact_strains_percent": [1.7, 1.7], "area_angstrom2": 87.2, "formula": "Ag74As20Ga40Sb25", "electron_barrier_eV": 0.28, "hole_barrier_eV": 0.13, "interface_energy_J_per_m2": 0.7, "k_mesh": [4, 4, 1], "largest_force_eV_per_angstrom": 0.031, "relaxation_settled": true, "thickest_mixed_layer_angstrom": 0.0, "contact_atoms": 74, "contact_atoms_over_3.6_angstrom_from_the_semiconductors": 50, "structure_from_the_learned_potential": {"lattice_angstrom": [[4.176, 8.351, 0.0], [-8.351, 4.176, 0.0], [-4.703, -0.021, 40.649]], "species": ["Ag", "Ag", "Ag", "Ag", "Ag", "Ag", "Ag", "Ag", "Ag", "Ag", "Ag", "Ag", "Ag", "Ag", "Ag", "Ag", "Ag", "Ag", "Ag", "Ag", "Ag", "Ag", "Sb", "Sb", "Sb", "Sb", "Sb", "Ga", "Ga", "Ga", "Ga", "Ga", "As", "As", "As", "As", "As", "Ga", "Ga", "Ga", "Ga", "Ga", "Sb", "Sb", "Sb", "Sb", "Sb", "Ga", "Ga", "Ga", "Ga", "Ga", "As", "As", "As", "As", "As", "Ga", "Ga", "Ga", "Ga", "Ga", "Sb", "Sb", "Sb", "Sb", "Sb", "Ga", "Ga", "Ga", "Ga", "Ga", "As", "As", "As", "As", "As", "Ga", "Ga", "Ga", "Ga", "Ga", "Sb", "Sb", "Sb", "Sb", "Sb", "Ga", "Ga", "Ga", "Ga", "Ga", "As", "As", "As", "As", "As", "Ga", "Ga", "Ga", "Ga", "Ga", "Sb", "Sb", "Sb", "Sb", "Sb", "Ag", "Ag", "Ag", "Ag", "Ag", "Ag", "Ag", "Ag", "Ag", "Ag", "Ag", "Ag", "Ag", "Ag", "Ag", "Ag", "Ag", "Ag", "Ag", "Ag", "Ag", "Ag", "Ag", "Ag", "Ag", "Ag", "Ag", "Ag", "Ag", "Ag", "Ag", "Ag", "Ag", "Ag", "Ag", "Ag", "Ag", "Ag", "Ag", "Ag", "Ag", "Ag", "Ag", "Ag", "Ag", "Ag", "Ag", "Ag", "Ag", "Ag", "Ag", "Ag"], "cartesian_positions_angstrom": [[-5.993, 8.664, -14.722], [-2.626, 11.181, -14.737], [-3.01, 8.208, -14.712], [2.78, 7.458, -14.719], [-6.411, 5.704, -14.702], [-3.873, 2.39, -14.719], [-0.591, 4.922, -14.705], [-3.445, 5.293, -14.686], [-0.996, 1.976, -14.712], [-0.137, 7.831, -14.691], [-4.297, 9.92, -12.795], [-4.724, 7.019, -12.791], [1.169, 6.213, -12.772], [0.653, 3.281, -12.744], [-1.401, 9.457, -12.739], [-5.117, 4.033, -12.678], [-2.234, 3.632, -12.626], [-8.092, 4.43, -12.661], [-1.816, 6.526, -12.523], [1.512, 9.103, -12.566], [-6.408, 5.835, -10.804], [-5.968, 8.759, -10.787], [-0.779, 2.055, -10.438], [-0.46, 10.452, -10.278], [-3.473, 10.477, -10.225], [-0.014, 6.248, -10.308], [-3.722, 6.284, -10.281], [0.002, 0.065, -8.739], [-0.117, 4.107, -8.762], [-0.006, 8.332, -8.676], [-4.034, 8.358, -8.632], [-4.205, 4.212, -8.671], [-6.285, 4.266, -7.285], [2.082, 4.165, -7.392], [2.094, 8.333, -7.323], [-2.122, 4.143, -7.268], [-2.03, 8.341, -7.192], [-2.085, 10.487, -5.906], [-6.258, 6.323, -5.912], [2.08, 6.237, -5.946], [-2.088, 2.056, -5.911], [-2.089, 6.232, -5.884], [-4.176, 2.088, -4.326], [-4.176, 6.264, -4.326], [-4.176, 10.439, -4.326], [0.0, 2.088, -4.326], [0.0, 6.264, -4.326], [-4.176, 4.176, -2.748], [-4.176, 8.351, -2.748], [0.0, 0.0, -2.748], [0.0, 4.176, -2.748], [0.0, 8.351, -2.748], [-6.264, 4.176, -1.374], [2.088, 4.176, -1.374], [2.088, 8.351, -1.374], [-2.088, 4.176, -1.374], [-2.088, 8.351, -1.374], [-2.088, 10.439, 0.0], [-6.264, 6.264, 0.0], [2.088, 6.264, 0.0], [-2.088, 2.088, 0.0], [-2.088, 6.264, 0.0], [-4.176, 2.088, 1.579], [-4.176, 6.264, 1.579], [-4.176, 10.439, 1.579], [0.0, 2.088, 1.579], [0.0, 6.264, 1.579], [-4.176, 4.176, 3.158], [-4.176, 8.351, 3.158], [0.0, 0.0, 3.158], [0.0, 4.176, 3.158], [0.0, 8.351, 3.158], [-6.264, 4.176, 4.531], [2.088, 4.176, 4.531], [2.088, 8.351, 4.531], [-2.088, 4.176, 4.531], [-2.088, 8.351, 4.531], [-2.083, 10.439, 5.915], [-6.262, 6.262, 5.921], [2.084, 6.264, 5.903], [-2.081, 2.089, 5.904], [-2.105, 6.266, 5.911], [-0.01, 6.251, 7.475], [-4.182, 10.44, 7.488], [-4.157, 2.104, 7.493], [-0.005, 2.09, 7.502], [-4.178, 6.235, 7.526], [0.037, 8.347, 9.029], [-4.216, 8.353, 9.068], [-8.319, 4.172, 9.076], [-0.055, 4.184, 9.081], [-4.142, 4.152, 9.144], [-2.071, 8.406, 10.354], [2.12, 8.309, 10.43], [2.004, 4.149, 10.452], [-6.246, 4.17, 10.499], [-2.066, 4.162, 10.572], [-2.094, 6.407, 11.796], [2.051, 6.231, 11.833], [-2.07, 10.421, 11.847], [-6.324, 6.258, 11.902], [-2.02, 1.958, 11.931], [-4.212, 6.952, 13.398], [-0.021, 6.719, 13.442], [-4.192, 9.963, 13.45], [0.015, 10.426, 13.482], [0.032, 1.317, 13.601], [-2.442, 4.461, 13.946], [0.492, 4.039, 13.971], [-6.949, 3.608, 15.737], [-0.205, 8.622, 15.693], [-6.453, 6.527, 15.819], [2.697, 8.21, 15.796], [2.292, 5.328, 15.844], [-1.133, 2.749, 15.911], [-3.133, 9.05, 15.909], [-4.062, 3.257, 15.944], [-3.59, 6.147, 15.96], [-0.696, 5.715, 15.958], [-1.505, 10.306, 17.864], [1.033, 6.996, 17.85], [0.179, 1.099, 17.875], [-2.77, 1.499, 17.872], [0.627, 4.033, 17.865], [-4.416, 10.748, 17.886], [-5.306, 4.877, 17.887], [-1.88, 7.432, 17.879], [-4.852, 7.818, 17.906], [-2.335, 4.451, 17.89], [-0.649, 5.719, 19.868], [-1.074, 2.792, 19.873], [2.679, 8.226, 19.915], [2.256, 5.312, 19.905], [-3.577, 6.13, 19.876], [-4.001, 3.204, 19.88], [-0.238, 8.641, 19.911], [-6.515, 6.55, 19.908], [-6.927, 3.623, 19.917], [-3.165, 9.062, 19.904], [-2.325, 4.462, 21.908], [-2.741, 1.557, 21.914], [1.001, 6.968, 21.919], [0.578, 4.051, 21.913], [-5.235, 4.877, 21.901], [-1.486, 10.312, 21.907], [-1.914, 7.371, 21.904], [0.171, 1.134, 21.911], [-4.424, 10.727, 21.908], [-4.836, 7.797, 21.895], [-4.003, 3.211, 23.94], [-0.247, 8.647, 23.909], [-0.665, 5.714, 23.94], [-1.073, 2.785, 23.952], [-6.92, 3.628, 23.898], [-3.174, 9.057, 23.897], [-3.59, 6.138, 23.931], [2.692, 8.224, 23.914], [2.267, 5.295, 23.913], [-6.499, 6.548, 23.905]]}, "structure_relaxed_in_r2scan": {"lattice_angstrom": [[4.176, 8.351, 0.0], [-8.351, 4.176, 0.0], [-4.754, -0.026, 40.7]], "species": ["Ag", "Ag", "Ag", "Ag", "Ag", "Ag", "Ag", "Ag", "Ag", "Ag", "Ag", "Ag", "Ag", "Ag", "Ag", "Ag", "Ag", "Ag", "Ag", "Ag", "Ag", "Ag", "Sb", "Sb", "Sb", "Sb", "Sb", "Ga", "Ga", "Ga", "Ga", "Ga", "As", "As", "As", "As", "As", "Ga", "Ga", "Ga", "Ga", "Ga", "Sb", "Sb", "Sb", "Sb", "Sb", "Ga", "Ga", "Ga", "Ga", "Ga", "As", "As", "As", "As", "As", "Ga", "Ga", "Ga", "Ga", "Ga", "Sb", "Sb", "Sb", "Sb", "Sb", "Ga", "Ga", "Ga", "Ga", "Ga", "As", "As", "As", "As", "As", "Ga", "Ga", "Ga", "Ga", "Ga", "Sb", "Sb", "Sb", "Sb", "Sb", "Ga", "Ga", "Ga", "Ga", "Ga", "As", "As", "As", "As", "As", "Ga", "Ga", "Ga", "Ga", "Ga", "Sb", "Sb", "Sb", "Sb", "Sb", "Ag", "Ag", "Ag", "Ag", "Ag", "Ag", "Ag", "Ag", "Ag", "Ag", "Ag", "Ag", "Ag", "Ag", "Ag", "Ag", "Ag", "Ag", "Ag", "Ag", "Ag", "Ag", "Ag", "Ag", "Ag", "Ag", "Ag", "Ag", "Ag", "Ag", "Ag", "Ag", "Ag", "Ag", "Ag", "Ag", "Ag", "Ag", "Ag", "Ag", "Ag", "Ag", "Ag", "Ag", "Ag", "Ag", "Ag", "Ag", "Ag", "Ag", "Ag", "Ag"], "cartesian_positions_angstrom": [[-5.964, 8.67, -14.726], [-2.605, 11.19, -14.733], [-2.988, 8.217, -14.715], [2.806, 7.467, -14.728], [-6.385, 5.708, -14.707], [-3.836, 2.401, -14.71], [-0.557, 4.924, -14.707], [-3.421, 5.299, -14.684], [-0.956, 1.988, -14.71], [-0.105, 7.827, -14.7], [-4.263, 9.934, -12.792], [-4.702, 7.017, -12.797], [1.184, 6.222, -12.778], [0.681, 3.289, -12.753], [-1.339, 9.456, -12.768], [-5.088, 4.041, -12.664], [-2.2, 3.642, -12.649], [-8.057, 4.446, -12.672], [-1.795, 6.534, -12.531], [1.554, 9.104, -12.599], [-6.424, 5.882, -10.806], [-5.97, 8.768, -10.797], [-0.799, 2.04, -10.43], [-0.591, 10.439, -10.235], [-3.524, 10.48, -10.175], [0.021, 6.24, -10.306], [-3.744, 6.269, -10.277], [-0.022, 0.073, -8.71], [-0.128, 4.097, -8.773], [-0.017, 8.322, -8.67], [-4.061, 8.339, -8.62], [-4.223, 4.201, -8.658], [-6.298, 4.268, -7.271], [2.063, 4.16, -7.383], [2.08, 8.334, -7.303], [-2.128, 4.135, -7.268], [-2.041, 8.327, -7.193], [-2.088, 10.479, -5.91], [-6.258, 6.327, -5.903], [2.075, 6.234, -5.941], [-2.087, 2.056, -5.904], [-2.09, 6.219, -5.882], [-4.176, 2.088, -4.326], [-4.176, 6.264, -4.326], [-4.176, 10.439, -4.326], [0.0, 2.088, -4.326], [0.0, 6.264, -4.326], [-4.176, 4.176, -2.748], [-4.176, 8.351, -2.748], [0.0, 0.0, -2.748], [0.0, 4.176, -2.748], [0.0, 8.351, -2.748], [-6.264, 4.176, -1.374], [2.088, 4.176, -1.374], [2.088, 8.351, -1.374], [-2.088, 4.176, -1.374], [-2.088, 8.351, -1.374], [-2.088, 10.439, 0.0], [-6.264, 6.264, 0.0], [2.088, 6.264, 0.0], [-2.088, 2.088, 0.0], [-2.088, 6.264, 0.0], [-4.176, 2.088, 1.579], [-4.176, 6.264, 1.579], [-4.176, 10.439, 1.579], [0.0, 2.088, 1.579], [0.0, 6.264, 1.579], [-4.176, 4.176, 3.158], [-4.176, 8.351, 3.158], [0.0, 0.0, 3.158], [0.0, 4.176, 3.158], [0.0, 8.351, 3.158], [-6.264, 4.176, 4.531], [2.088, 4.176, 4.531], [2.088, 8.351, 4.531], [-2.088, 4.176, 4.531], [-2.088, 8.351, 4.531], [-2.077, 10.436, 5.914], [-6.255, 6.262, 5.92], [2.092, 6.262, 5.9], [-2.074, 2.088, 5.897], [-2.098, 6.266, 5.908], [-0.001, 6.248, 7.465], [-4.175, 10.435, 7.483], [-4.145, 2.103, 7.483], [-0.0, 2.087, 7.488], [-4.169, 6.233, 7.521], [0.058, 8.343, 9.017], [-4.203, 8.347, 9.068], [-8.308, 4.172, 9.061], [-0.053, 4.18, 9.067], [-4.128, 4.144, 9.135], [-2.044, 8.4, 10.342], [2.139, 8.308, 10.417], [2.01, 4.139, 10.432], [-6.236, 4.164, 10.47], [-2.052, 4.146, 10.564], [-2.059, 6.391, 11.78], [2.078, 6.22, 11.809], [-2.044, 10.418, 11.829], [-6.319, 6.243, 11.875], [-1.992, 1.944, 11.939], [-4.194, 6.928, 13.34], [0.017, 6.698, 13.428], [-4.162, 9.858, 13.39], [0.04, 10.46, 13.466], [0.074, 1.283, 13.592], [-2.454, 4.452, 13.942], [0.429, 4.013, 13.952], [-6.948, 3.63, 15.762], [-0.212, 8.634, 15.681], [-6.479, 6.547, 15.821], [2.682, 8.23, 15.808], [2.279, 5.337, 15.811], [-1.147, 2.759, 15.904], [-3.136, 9.084, 15.91], [-4.072, 3.262, 15.937], [-3.614, 6.157, 15.939], [-0.697, 5.724, 15.944], [-1.505, 10.31, 17.846], [1.022, 6.996, 17.833], [0.161, 1.117, 17.862], [-2.772, 1.508, 17.854], [0.618, 4.042, 17.859], [-4.434, 10.75, 17.859], [-5.318, 4.885, 17.881], [-1.892, 7.432, 17.858], [-4.868, 7.818, 17.883], [-2.343, 4.462, 17.876], [-0.658, 5.723, 19.878], [-1.08, 2.796, 19.89], [2.67, 8.224, 19.92], [2.248, 5.312, 19.917], [-3.592, 6.136, 19.882], [-4.012, 3.201, 19.883], [-0.246, 8.64, 19.907], [-6.523, 6.551, 19.92], [-6.946, 3.627, 19.912], [-3.183, 9.065, 19.891], [-2.339, 4.462, 21.921], [-2.753, 1.556, 21.926], [0.983, 6.963, 21.932], [0.567, 4.052, 21.936], [-5.243, 4.879, 21.913], [-1.5, 10.313, 21.906], [-1.926, 7.372, 21.91], [0.156, 1.136, 21.933], [-4.432, 10.723, 21.92], [-4.848, 7.8, 21.916], [-4.019, 3.205, 23.952], [-0.267, 8.647, 23.928], [-0.681, 5.719, 23.961], [-1.088, 2.78, 23.98], [-6.937, 3.628, 23.926], [-3.186, 9.064, 23.922], [-3.607, 6.139, 23.945], [2.676, 8.219, 23.939], [2.254, 5.305, 23.951], [-6.517, 6.546, 23.935]]}}, {"contact_face": "(110)", "contact_strains_percent": [1.7, -4.1], "area_angstrom2": 69.7, "formula": "Ag55As16Ga32Sb20", "electron_barrier_eV": 0.19, "hole_barrier_eV": 0.23, "interface_energy_J_per_m2": 0.65, "k_mesh": [4, 2, 1], "largest_force_eV_per_angstrom": 0.043, "relaxation_settled": true, "thickest_mixed_layer_angstrom": 0.0, "contact_atoms": 55, "contact_atoms_over_3.6_angstrom_from_the_semiconductors": 38, "structure_from_the_learned_potential": {"lattice_angstrom": [[4.176, 4.176, 0.0], [-8.351, 8.351, 0.0], [-5.523, 1.346, 39.608]], "species": ["Ag", "Ag", "Ag", "Ag", "Ag", "Ag", "Ag", "Ag", "Ag", "Ag", "Ag", "Ag", "Ag", "Ag", "Ag", "Ag", "Ag", "Ag", "Ag", "Sb", "Sb", "Sb", "Sb", "Ga", "Ga", "Ga", "Ga", "As", "As", "As", "As", "Ga", "Ga", "Ga", "Ga", "Sb", "Sb", "Sb", "Sb", "Ga", "Ga", "Ga", "Ga", "As", "As", "As", "As", "Ga", "Ga", "Ga", "Ga", "Sb", "Sb", "Sb", "Sb", "Ga", "Ga", "Ga", "Ga", "As", "As", "As", "As", "Ga", "Ga", "Ga", "Ga", "Sb", "Sb", "Sb", "Sb", "Ga", "Ga", "Ga", "Ga", "As", "As", "As", "As", "Ga", "Ga", "Ga", "Ga", "Sb", "Sb", "Sb", "Sb", "Ag", "Ag", "Ag", "Ag", "Ag", "Ag", "Ag", "Ag", "Ag", "Ag", "Ag", "Ag", "Ag", "Ag", "Ag", "Ag", "Ag", "Ag", "Ag", "Ag", "Ag", "Ag", "Ag", "Ag", "Ag", "Ag", "Ag", "Ag", "Ag", "Ag", "Ag", "Ag", "Ag", "Ag", "Ag", "Ag"], "cartesian_positions_angstrom": [[-4.213, 8.366, -15.377], [-2.128, 10.462, -15.356], [3.413, 4.909, -15.308], [0.68, 7.663, -15.284], [1.348, 2.822, -15.269], [-1.432, 5.57, -15.217], [-6.629, 8.694, -13.931], [-4.54, 10.777, -13.888], [-1.818, 8.075, -13.874], [-3.929, 5.982, -13.821], [0.998, 5.2, -13.718], [-1.026, 3.137, -13.715], [-3.538, 3.571, -12.462], [3.528, 4.756, -12.431], [-4.276, 8.406, -12.41], [-1.48, 5.613, -12.227], [1.456, 2.666, -12.188], [-6.391, 6.429, -12.164], [-1.799, 8.134, -10.928], [-3.928, 6.16, -10.506], [-4.574, 10.549, -10.494], [0.662, 6.195, -10.159], [-0.53, 2.137, -10.148], [-4.243, 8.372, -8.87], [-4.24, 12.498, -8.681], [0.108, 8.334, -8.63], [0.018, 4.174, -8.552], [-2.102, 8.387, -7.395], [-6.281, 8.317, -7.369], [2.096, 4.11, -7.212], [-2.056, 4.259, -7.194], [-2.089, 6.368, -5.898], [-6.264, 6.26, -5.944], [-6.266, 10.361, -5.9], [2.091, 6.262, -5.893], [0.0, 6.264, -4.326], [-4.176, 6.264, -4.326], [-4.176, 10.439, -4.326], [0.0, 2.088, -4.326], [-4.176, 4.176, -2.748], [-4.176, 8.351, -2.748], [0.0, 0.0, -2.748], [0.0, 4.176, -2.748], [-2.088, 8.351, -1.374], [-6.264, 8.351, -1.374], [2.088, 4.176, -1.374], [-2.088, 4.176, -1.374], [-2.088, 6.264, 0.0], [-6.264, 6.264, 0.0], [-6.264, 10.439, 0.0], [2.088, 6.264, 0.0], [0.0, 6.264, 1.579], [-4.176, 6.264, 1.579], [-4.176, 10.439, 1.579], [0.0, 2.088, 1.579], [-4.176, 4.176, 3.158], [-4.176, 8.351, 3.158], [0.0, 0.0, 3.158], [0.0, 4.176, 3.158], [-2.088, 8.351, 4.531], [-6.264, 8.351, 4.531], [2.088, 4.176, 4.531], [-2.088, 4.176, 4.531], [-2.089, 6.264, 5.909], [-6.236, 6.268, 5.911], [-6.265, 10.44, 5.916], [2.058, 6.26, 5.911], [-0.028, 2.098, 7.478], [-4.149, 10.42, 7.478], [-4.152, 6.231, 7.517], [-0.026, 6.288, 7.518], [-8.349, 8.347, 9.026], [-4.07, 8.337, 9.063], [-0.103, 4.182, 9.062], [-4.176, 4.172, 9.165], [-6.186, 8.342, 10.346], [2.013, 4.175, 10.345], [-2.116, 4.182, 10.577], [-2.061, 8.337, 10.581], [-6.261, 10.435, 11.654], [2.077, 6.184, 11.815], [-6.254, 6.337, 11.822], [-2.088, 6.258, 12.079], [0.07, 1.48, 13.261], [-4.249, 11.044, 13.269], [0.129, 5.914, 13.641], [-4.307, 6.576, 13.648], [-4.163, 4.154, 15.178], [-4.73, 8.948, 15.238], [0.574, 3.545, 15.248], [-2.08, 6.247, 15.421], [-6.815, 6.872, 15.497], [2.656, 5.623, 15.502], [-5.213, 11.424, 16.742], [1.057, 1.066, 16.746], [0.294, 5.955, 16.888], [-4.452, 6.532, 16.883], [-1.785, 3.852, 16.946], [-2.37, 8.64, 16.937], [0.723, 3.463, 18.27], [-4.877, 9.021, 18.262], [2.8, 5.522, 18.33], [-6.957, 6.961, 18.326], [-4.167, 4.156, 18.409], [-2.083, 6.246, 18.422], [-4.539, 6.612, 19.838], [-1.708, 3.786, 19.868], [-7.293, 9.379, 19.801], [-2.455, 8.705, 19.861], [0.368, 5.877, 19.839], [-5.204, 11.44, 19.803], [-4.182, 4.172, 21.336], [-1.366, 1.342, 21.307], [-6.962, 6.946, 21.331], [-2.103, 6.256, 21.334], [0.727, 3.439, 21.306], [-4.87, 9.027, 21.314], [0.34, 5.908, 22.761], [-5.194, 11.436, 22.821], [-2.432, 8.689, 22.832], [-1.742, 3.811, 22.791], [-7.277, 9.346, 22.804], [-4.544, 6.601, 22.829]]}, "structure_relaxed_in_r2scan": {"lattice_angstrom": [[4.176, 4.176, 0.0], [-8.351, 8.351, 0.0], [-5.521, 1.356, 39.614]], "species": ["Ag", "Ag", "Ag", "Ag", "Ag", "Ag", "Ag", "Ag", "Ag", "Ag", "Ag", "Ag", "Ag", "Ag", "Ag", "Ag", "Ag", "Ag", "Ag", "Sb", "Sb", "Sb", "Sb", "Ga", "Ga", "Ga", "Ga", "As", "As", "As", "As", "Ga", "Ga", "Ga", "Ga", "Sb", "Sb", "Sb", "Sb", "Ga", "Ga", "Ga", "Ga", "As", "As", "As", "As", "Ga", "Ga", "Ga", "Ga", "Sb", "Sb", "Sb", "Sb", "Ga", "Ga", "Ga", "Ga", "As", "As", "As", "As", "Ga", "Ga", "Ga", "Ga", "Sb", "Sb", "Sb", "Sb", "Ga", "Ga", "Ga", "Ga", "As", "As", "As", "As", "Ga", "Ga", "Ga", "Ga", "Sb", "Sb", "Sb", "Sb", "Ag", "Ag", "Ag", "Ag", "Ag", "Ag", "Ag", "Ag", "Ag", "Ag", "Ag", "Ag", "Ag", "Ag", "Ag", "Ag", "Ag", "Ag", "Ag", "Ag", "Ag", "Ag", "Ag", "Ag", "Ag", "Ag", "Ag", "Ag", "Ag", "Ag", "Ag", "Ag", "Ag", "Ag", "Ag", "Ag"], "cartesian_positions_angstrom": [[-4.221, 8.359, -15.364], [-2.122, 10.457, -15.352], [3.409, 4.902, -15.316], [0.682, 7.655, -15.288], [1.359, 2.805, -15.273], [-1.434, 5.561, -15.214], [-6.636, 8.693, -13.912], [-4.53, 10.785, -13.879], [-1.818, 8.065, -13.872], [-3.934, 5.965, -13.79], [1.003, 5.166, -13.72], [-1.015, 3.13, -13.726], [-3.53, 3.516, -12.497], [3.514, 4.782, -12.447], [-4.268, 8.409, -12.43], [-1.498, 5.593, -12.274], [1.479, 2.653, -12.197], [-6.368, 6.416, -12.177], [-1.782, 8.094, -10.957], [-3.964, 6.202, -10.431], [-4.53, 10.553, -10.479], [0.678, 6.218, -10.144], [-0.535, 2.138, -10.133], [-4.266, 8.398, -8.853], [-4.236, 12.507, -8.668], [0.108, 8.346, -8.619], [0.011, 4.184, -8.544], [-2.109, 8.39, -7.392], [-6.287, 8.322, -7.343], [2.091, 4.104, -7.208], [-2.056, 4.262, -7.181], [-2.089, 6.374, -5.896], [-6.264, 6.256, -5.939], [-6.267, 10.359, -5.894], [2.091, 6.259, -5.897], [0.0, 6.264, -4.326], [-4.176, 6.264, -4.326], [-4.176, 10.439, -4.326], [0.0, 2.088, -4.326], [-4.176, 4.176, -2.748], [-4.176, 8.351, -2.748], [0.0, 0.0, -2.748], [0.0, 4.176, -2.748], [-2.088, 8.351, -1.374], [-6.264, 8.351, -1.374], [2.088, 4.176, -1.374], [-2.088, 4.176, -1.374], [-2.088, 6.264, 0.0], [-6.264, 6.264, 0.0], [-6.264, 10.439, 0.0], [2.088, 6.264, 0.0], [0.0, 6.264, 1.579], [-4.176, 6.264, 1.579], [-4.176, 10.439, 1.579], [0.0, 2.088, 1.579], [-4.176, 4.176, 3.158], [-4.176, 8.351, 3.158], [0.0, 0.0, 3.158], [0.0, 4.176, 3.158], [-2.088, 8.351, 4.531], [-6.264, 8.351, 4.531], [2.088, 4.176, 4.531], [-2.088, 4.176, 4.531], [-2.09, 6.263, 5.907], [-6.239, 6.269, 5.911], [-6.265, 10.439, 5.92], [2.06, 6.258, 5.911], [-0.028, 2.095, 7.478], [-4.15, 10.426, 7.479], [-4.154, 6.232, 7.51], [-0.026, 6.291, 7.509], [-8.351, 8.348, 9.04], [-4.065, 8.338, 9.059], [-0.114, 4.184, 9.056], [-4.18, 4.173, 9.155], [-6.178, 8.346, 10.342], [2.002, 4.177, 10.335], [-2.122, 4.187, 10.565], [-2.061, 8.336, 10.572], [-6.266, 10.439, 11.65], [2.078, 6.192, 11.808], [-6.264, 6.331, 11.82], [-2.085, 6.257, 12.082], [0.061, 1.477, 13.246], [-4.249, 11.065, 13.256], [0.128, 5.929, 13.626], [-4.302, 6.577, 13.635], [-4.167, 4.159, 15.172], [-4.735, 8.946, 15.251], [0.568, 3.558, 15.256], [-2.08, 6.241, 15.428], [-6.844, 6.88, 15.506], [2.678, 5.611, 15.514], [-5.228, 11.427, 16.724], [1.059, 1.066, 16.738], [0.299, 5.966, 16.868], [-4.464, 6.532, 16.857], [-1.789, 3.848, 16.914], [-2.37, 8.638, 16.91], [0.719, 3.47, 18.251], [-4.88, 9.023, 18.242], [2.797, 5.518, 18.325], [-6.96, 6.96, 18.311], [-4.167, 4.163, 18.4], [-2.086, 6.24, 18.4], [-4.543, 6.62, 19.819], [-1.704, 3.783, 19.855], [-7.297, 9.382, 19.778], [-2.464, 8.705, 19.842], [0.365, 5.878, 19.825], [-5.202, 11.438, 19.781], [-4.181, 4.18, 21.336], [-1.369, 1.338, 21.303], [-6.962, 6.946, 21.323], [-2.108, 6.25, 21.331], [0.738, 3.436, 21.298], [-4.876, 9.037, 21.312], [0.338, 5.906, 22.762], [-5.19, 11.441, 22.84], [-2.429, 8.689, 22.831], [-1.736, 3.806, 22.794], [-7.28, 9.345, 22.808], [-4.549, 6.607, 22.837]]}}], "notes_on_the_results": {"notes": ["in cells 1, 2, 3 and 4 the two interfaces together are rich in the semiconductor's anions, as the search could choose among a face's endings and add atoms; a real contact with fewer to draw on could have another barrier", "at electron barriers under 0.19 eV the Fermi level is inside r²SCAN's own conduction band, whose electrons may hold the barrier up", "the search could add or remove atoms at the chemical potentials given, as if from a reservoir, and the interface energy includes what that gained; had the two crystals been their only source, with pure elements left over or the alloy's proportions shifted, the same cells would give 0.74 J/m², or less if those elements reacted in turn", "along (001) this ordered alloy is a stack of pure planes, and the search tried only three of each face's four endings, so which parent compound's layer meets the contact, and a surplus of up to a plane, may come from that limit or from only a slight preference"]}, "run_times": ["structure search with the learned potential PET-MAD, 7 runs (118 to 192 atoms): 472 to 760 s each on 16 vCPUs (AMD EPYC, Intel Xeon).", "r²SCAN relaxation in our DFT code, 4 runs (123 to 159 atoms): 137 to 226 s each on 16 vCPUs (AMD EPYC, Intel Xeon).", "r²SCAN single point in our DFT code (124 atoms): 1,512 s on 16 vCPUs (AMD EPYC).", "r²SCAN single point in our DFT code, 2 runs (157 to 159 atoms): 319 to 402 s each on 60 vCPUs (AMD EPYC).", "r²SCAN single point in our DFT code (123 atoms): 159 s on 16 vCPUs (AMD EPYC)."]}